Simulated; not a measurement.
{"formula": "BaTiO3", "space_group": "Amm2", "property": "thermal expansion", "method": {"name": "harmonic phonons by finite displacements in r²SCAN", "program": "Our DFT code for the forces and phonopy 4.13 for the interpolation, with our own scripts for the force constants and sums", "known_error": "In our tests of r²SCAN, 11 of 136 crystals with a measured structure had an imaginary mode, and in 7 crystals whose lowest mode was at 20i to 73i cm⁻¹, VASP's lay within 9 cm⁻¹ of it."}, "notes": ["The remaining notes are on the crystal's structure and ground state.", "The gap in r²SCAN is typically 20 to 30% too narrow, by our tests."], "caution": "Some of these results are doubtful; see the notes after them.", "values": {"mean_linear_expansion_at_300_K_1e-6_per_K": null}, "structure": {"cell": {"a": 3.963, "b": 5.716, "c": 5.749}, "sites": [["Ba", "2a", 0, 0, 0], ["Ti", "2b", 0.5, 0, 0.4844], ["O", "2a", 0, 0, 0.5181], ["O", "4e", 0.5, 0.243, 0.2713]], "relaxed_in": "r²SCAN", "starting_structure": "a measured one from the Crystallography Open Database"}, "ground_state": {"method": "r²SCAN", "program": "our DFT code", "energy_above_hull_meV_per_atom": 0, "magnetic_order": "none"}, "notes_on_the_results": {"notes": ["No expansion was calculated, since the quasi-harmonic approximation needs every phonon to be real.", "There are imaginary modes at 2 of the 12 wavevectors that were calculated. The lowest calculated mode is 74i cm⁻¹ at Γ. It has 53% of its kinetic energy on O and 47% on Ti, and moves the atoms mostly along a. O moves furthest. So the crystal would distort at 0 K, unless zero-point motion prevents it. Heat can make such a structure stable, which harmonic phonons can't show."]}, "run_times": {"this_property": ["Our DFT code, r²SCAN single point, 44 runs: from 8 s (5 atoms, 256 k-points) to 18 s (10 atoms, 128 k-points) on 4 vCPUs (AMD EPYC), summing to 10 min.", "Our DFT code, r²SCAN single point, 49 runs (20 atoms, 64 k-points): 7 to 28 s each on 16 vCPUs, summing to 9.4 min.", "Our DFT code, r²SCAN DFPT permittivity and Born charges with their ground state (5 atoms, 128 k-points, further k-points of its own for the field's response): 10 s on 4 vCPUs (AMD EPYC).", "phonopy, phonon spectrum and thermal properties from given force constants (5 atoms): 2 s on 4 vCPUs (AMD EPYC).", "phonopy, phonon density of states from given force constants (5 atoms): 2 s on 4 vCPUs (Intel Xeon).", "Together these used 3.2 vCPU-hours."]}}